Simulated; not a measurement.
{"formula": "Ca3LaPd2", "space_group": "Pmc2_1", "property": "relaxed structure and formation energy", "method": {"name": "r²SCAN", "program": "dft", "known_error": "On alloys and other crystals with few anions or none in our tests, it missed measured formation enthalpies by 0.05 eV per atom and volumes by 1.5% on average. Its competing phases and elements may have used any of our builds. Put on one zero, their energies agreed within 0.13 meV per atom in nine of ten, but about one magnetic run in fifty ended in another state."}, "notes": ["A learned potential took the relaxation's first steps, and DFT finished it. No distortion of lower symmetry was looked for, except any that an order of spins or orbitals brings, so the crystal may be unstable against one.", "The hull is built from a list of measured and predicted phases of these elements, in the same method. Most of those were relaxed by a learned potential and then loosely by DFT, which in a few left the potential's cell as it was.", "In our tests the cohesive energies of 22 transition metals missed by 0.4 eV per atom on average, and a compound carries its elements' errors in proportion.", "The states at the Fermi level are averaged over about 0.1 eV.", "A label such as Ca1 counts that element's sites, in the structure's order.", "The formation energy is relative to fcc Ca, double hcp La and fcc Pd (ferromagnetic in r²SCAN, unlike the real metal; the moments lower that metal by about 10 meV per Pd atom).", "Our list of phases has no other structure of this formula, so none was compared."], "values": {"formation_energy_eV_per_atom": -0.508, "energy_above_hull_meV_per_atom": 58, "cohesive_energy_eV_per_atom": 3.57, "band_gap_eV": 0.0, "states_at_fermi_level_per_eV_per_atom": 0.75, "unenhanced_sommerfeld_coefficient_mJ_per_K2_per_mol_of_atoms": 1.76, "density_g_per_cm3": 4.7, "volume_Å3_per_atom": 27.82, "magnetic_order": "none", "dimensions_of_bonding": 3, "is_polar": true, "nearest_neighbours_Å": {"Ca–Pd": 2.93, "La–Pd": 3.06}, "neighbours": {"Ca1": "5 Pd (2 at 3.09, 1 at 3.21 and 2 at 3.68 Å) and 6 Ca at 3.55 to 3.86 Å", "Ca2": "4 Pd (2 at 2.93, 1 at 3.07 and 1 at 3.12 Å), 4 Ca (2 at 3.45, 1 at 3.63 and 1 at 3.86 Å) and 4 La (2 at 3.62 and 2 at 3.65 Å)", "Ca3": "4 Pd (2 at 3.08, 1 at 3.10 and 1 at 3.14 Å), 6 Ca (2 at 3.45, 2 at 3.55 and 2 at 3.57 Å) and 1 La at 3.68 Å", "La": "5 Pd (1 at 3.06, 2 at 3.10 and 2 at 3.56 Å) and 5 Ca (2 at 3.62, 2 at 3.65 and 1 at 3.68 Å)", "Pd1": "5 Ca at 3.07 to 3.21 Å and 4 La (2 at 3.10 and 2 at 3.56 Å)", "Pd2": "8 Ca (6 at 2.93 to 3.14 and 2 at 3.68 Å) and 1 La at 3.06 Å"}, "lowest_mixture_of_other_formulas": [{"formula": "Ca5Pd2", "space_group": "C2/c", "share_of_atoms": 0.7, "formation_energy_eV_per_atom": -0.484, "structure_is_from": "the Materials Project"}, {"formula": "LaPd", "space_group": "Cmcm", "share_of_atoms": 0.217, "formation_energy_eV_per_atom": -0.844, "structure_is_from": "the Materials Project"}, {"formula": "La7Pd3", "space_group": "P6_3mc", "share_of_atoms": 0.083, "formation_energy_eV_per_atom": -0.534, "structure_is_from": "the Materials Project"}], "energy_above_that_mixture_meV_per_atom": 58}, "structure": {"cell": {"a": 4.598, "b": 9.462, "c": 7.673}, "sites": [["Ca", "2a", 0, 0.0834, 0], ["Ca", "2a", 0, 0.3128, 0.3791], ["Ca", "2b", 0.5, 0.1715, 0.6655], ["La", "2b", 0.5, 0.4173, 0.0377], ["Pd", "2a", 0, 0.369, 0.7732], ["Pd", "2b", 0.5, 0.1475, 0.2579]], "relaxed_in": "r²SCAN", "before_relaxation": {"source": "a calculated one from the Alexandria database", "space_group": "Pmc2_1", "cell": {"a": 4.622, "b": 9.428, "c": 7.712}, "sites": [["Ca", "2a", 0, 0.0832, 0], ["Ca", "2a", 0, 0.311, 0.3811], ["Ca", "2b", 0.5, 0.1745, 0.6688], ["La", "2b", 0.5, 0.4189, 0.0453], ["Pd", "2a", 0, 0.3733, 0.7751], ["Pd", "2b", 0.5, 0.1435, 0.2609]]}}, "notes_on_the_results": {"notes": ["No lower state came from starting with parallel spins."]}, "run_times": {"relaxation_and_ground_state": ["The learned potential PET-MAD, first guess at the structure, which DFT may not use (12 atoms): 11 s on 4 vCPUs (AMD EPYC).", "r²SCAN single point, 4 runs (12 atoms): from 17 s (108 k-points, light settings) to 73 s (45 k-points, spin-polarised) on 4 vCPUs (AMD EPYC), summing to 2.9 min.", "r²SCAN single point (12 atoms, 280 k-points): 18 s on 16 vCPUs (Intel Xeon).", "r²SCAN relaxation (12 atoms, 120 k-points, 6 steps): 17 s on 16 vCPUs (AMD EPYC).", "r²SCAN single point with band energies (12 atoms, 144 k-points, bands at 137 k-points): 29 s on 16 vCPUs (Intel Xeon).", "Together these used 29 vCPU-minutes."]}}